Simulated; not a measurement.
{"formula": "K2SrOsO6", "space_group": "I4/m", "property": "Mössbauer parameters", "of": {"nucleus": "189Os"}, "method": {"name": "r²SCAN", "program": "dft", "known_error": "These runs use's own PAW data, which differ from the ground state's."}, "notes": ["The parameters are for atoms at rest. Velocities are for the γ ray of 36.2 keV. The coupling is eQVzz, for the ground level's tabulated quadrupole moment Q of +860 mb (Stone, IAEA, INDC(NDS)-0833, 2021).", "The isomer shift is against a source of ¹⁸⁹Ir, from the density at the nucleus by a straight line that is fitted to the measured shifts of 5 sites. So few sites, none of them in an alloy, make the known error itself unsure, and three of them are complex ions, which we calculated in salts of our own choice. We haven't compared this nucleus's calculated couplings with measured ones.", "Spin–orbit coupling is left out, which can move the gradients at and beside Os. In our tests it moved some heavy elements' by next to nothing, and Bi's in Bi₂Se₃ by over half.", "The remaining notes are on the crystal's structure and ground state.", "The gap in r²SCAN is typically 20 to 30% too narrow, by our tests."], "values": {"sites": {"Os": {"isomer_shift_mm_per_s": -2.85, "quadrupole_coupling_mm_per_s": 0.85, "Vzz_1e21_V_per_m2": 1.19, "asymmetry": 0, "Vzz_axis": "along c (towards a neighbouring O)"}}}, "structure": {"cell": {"a": 6.012, "c": 8.588}, "sites": [["K", "4d", 0, 0.5, 0.25], ["Sr", "2a", 0, 0, 0], ["Os", "2b", 0, 0, 0.5], ["O", "4e", 0, 0, 0.2848], ["O", "8h", 0.2527, 0.3183, 0]], "relaxed_in": "r²SCAN", "starting_structure": "a guess, made by putting other elements into another crystal's structure, and relaxing or resizing it with learned potentials"}, "ground_state": {"method": "r²SCAN", "program": "dft", "energy_above_hull_meV_per_atom": 0, "magnetic_order": "none"}, "notes_on_the_results": {"notes": ["By Löwdin's projections in the DFT code, Os's d orbitals hold 5.35 electrons, and dxy + dx²−y² − (dxz + dyz)/2 − dz² is 0.00, with z along the axis of Vzz. These counts move charge from anions to cations, so they compare only between sites with like neighbours, and to about 0.03 electron. A positive imbalance makes Vzz more positive, but uneven p orbitals, which aren't counted, often outweigh it."]}, "run_times": {"this_property": ["r²SCAN single point with electric field gradients (10 atoms, 6×6×6 k-mesh): 25 s on 4 vCPUs (Intel Xeon).", "r²SCAN single point (10 atoms, 6×6×6 k-mesh): 11 s on 4 vCPUs (Intel Xeon).", "Together these used 2.4 vCPU-minutes."]}}